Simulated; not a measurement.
{"property": "adsorption energy", "adsorbate": "Ru(chd)(CO)3", "adsorbate_name": "tricarbonyl(1,3-cyclohexadiene)ruthenium", "adsorbate_formula": "C9H8O3Ru", "surface": "bare θ-TaN(0001), ending in Ta", "series": ["Adsorption of compounds of Ru on bare θ-TaN(0001), ending in Ta, changing the ligands"], "definition": "The energy of the slab with one adsorbate, less those of the relaxed clean slab and the free adsorbate, so that a negative one means binding. It has no zero-point, thermal or spin–orbit term.", "method": "Plane-wave PAW DFT, with a dipole correction and Gaussian smearing of 0.2 eV, extrapolated to none. r²SCAN+rVV10 relaxed the slabs at a cutoff of 570 eV with a shifted 2×2 mesh, and their energies are single points with a shifted 3×3 mesh. rev-vdW-DF2 and vdW-DF2 each relaxed the lowest structure and its references again, with no search of its own (so a looser form may be lower in it) and with the slab scaled to its own lattice, at 510 eV (570 for vdW-DF2). The free adsorbate is in a box, at Γ with 0.01 eV of smearing, relaxed from a conformer that the learned potential OrbMol chose. The DFT code's cutoffs are the middle of a smooth edge, and its single points have its search for lower electronic states. The slab's runs have no spin, and that with the adsorbate was tested for a magnetic state.", "slab": "The slab was cut from the bulk crystal, with 7 atomic layers, and Ta outermost on both sides. The lowest 3 are held at the bulk's places. Its cell has 48 Ta and 36 N, and one adsorbate on one side, which is 1.12 per nm².", "search": "The learned potential PET-MAD with D3 and another learned potential proposed poses from 240 starts and 48 further moves. DFT took a few steps in 14 trials, and went on to relax 3. The search was for the whole molecule, and didn't look for its reactions, whose products may lie much lower. A further search with PET-MAD, from 80 more starts, let the molecule's ligands slip on its metal, and DFT's trials include its best whole poses. Starts were put in contact, so a barrier may lie between the gas and a structure here.", "known_errors": "Against 5 measured energies of small molecules on RuO₂, IrO₂ and TiN, r²SCAN+rVV10 failed our check. It missed them by 0.47 eV on average (41% of their mean), mostly binding too strongly. The other methods' errors in the energies were 31% in rev-vdW-DF2, 17% in vdW-DF2 and 36% in RPBE. None of those adsorbates had Ru. Against the RPA on its own structures, on Cu, Ru, Mo and TiN, r²SCAN+rVV10 bound molecules more strongly by 0.42 eV on average (44%, in 38 cases), and atoms and radicals by 0.45 eV (12%, in 17). rev-vdW-DF2 did so by 21% and 13%. In 70 random cases, two searches that were at least as thorough as this one differed by over 0.05 eV in five (by up to 1.2 eV, or about 50%), and in a sixth only one of them found a minimum with the molecule whole. So a lower structure is missed in a few per cent or more. In 25 cases, 1.3 to 2 times the area moved the energy by 0.02 eV on average (1%), and 0.19 at most. On ten metallic faces two more held layers moved CO's and O's energies by 0.06 eV on average (2%), and by 0.13 at most.", "notes": ["θ-TaN has the structure of WC, and isn't the usual hexagonal phase, ε. Barrier films are mostly cubic or amorphous.", "The energies here count from a higher, metastable form."], "adsorption_energy_eV": {"r²SCAN+rVV10": -8.22, "rev-vdW-DF2": -7.21, "vdW-DF2": -4.88}, "agreement": "The 3 functionals agree on the sign. They span 3.34 eV, or 41% of r²SCAN+rVV10's value.", "log10_of_the_desorption_rate_per_s": {"about": "Only an estimate, which takes the binding energy for the barrier. Its prefactor of 1e16 per second is assumed, and could be off by two or three powers of ten. Each 0.1 eV of error in the energy is about another, and r²SCAN+rVV10 mostly binds too strongly, so the true rate is probably higher, and may lie outside the range. A reaction may come first.", "150 °C": {"r²SCAN+rVV10": -82, "range_over_the_functionals": [-82, -42]}, "300 °C": {"r²SCAN+rVV10": -56, "range_over_the_functionals": [-56, -27]}}, "in_r²SCAN+rVV10": {"geometry": {"about": "A bond here is a distance within 0.4 Å of the sum of two covalent radii, or 0.3 Å with H.", "binding": "Its Ru is bonded to 1 Ta of the surface; 3 of its C are each bonded to 3 Ta of the surface; 2 of its O are each bonded to 3 Ta of the surface; 1 of its O is bonded to 1 Ta of the surface.", "bonds_to_the_surface": {"adsorbate Ru (which had bonds to 7 C) to surface Ta (which had 3 N among its neighbours)": {"ang": [2.76], "bond_index_ICOBI": [0.32]}, "adsorbate C (which had bonds to 1 O and 1 Ru) to surface Ta (which had 3 N among its neighbours)": {"ang": [2.16, 2.17, 2.19, 2.21, 2.21, 2.23, 2.24, 2.25, 2.72], "bond_index_ICOBI": [0.7, 0.51, 0.69, 0.48, 0.66, 0.38, 0.39, 0.36, 0.2]}, "adsorbate O (which had bonds to 1 C) to surface Ta (which had 3 N among its neighbours)": {"ang": [2.14, 2.15, 2.19, 2.22, 2.24, 2.25, 2.29], "bond_index_ICOBI": [0.39, 0.38, 0.4, 0.33, 0.31, 0.33, 0.3]}}, "height_of_its_lowest_C_over_the_outermost_Ta_ang": 1.36, "its_most_changed_bonds_free_and_adsorbed_ang": {"C–O": [[1.146, 1.434], [1.146, 1.433], [1.146, 1.265]], "Ru–C": [[1.914, 2.072], [1.914, 2.032], [1.907, 2.016], [2.224, 2.252]], "C–C": [[1.433, 1.422], [1.514, 1.509], [1.434, 1.429], [1.514, 1.511]]}, "largest_move_in_the_slab_but_for_H_ang": {"Ta": 0.12}, "shortest_distance_to_its_periodic_images_ang": 4.97}, "parts_of_the_energy_eV": {"straining_the_slab": 0.44, "straining_the_adsorbate": 7.87, "between_its_periodic_images_without_the_slab": 0.04, "joining_the_two_in_those_shapes": -16.57}, "rVV10's_term_within_the_whole_eV": -1.14, "bader_charges_e": {"net_on_the_adsorbate's_atoms": -4.28, "at_its_closest_bonds_before_and_after": {"adsorbate Ru (which had bonds to 7 C)": [0.85, 0.58], "adsorbate O (which had bonds to 1 C)": [-1.19, -1.16], "adsorbate C (which had bonds to 1 O and 1 Ru)": [0.99, 0.0], "surface Ta (which had 3 N among its neighbours)": [0.79, 1.51]}}, "dipole_of_the_free_adsorbate_debye": 3.11, "work_function_clean_and_covered_eV": [5.23, 3.94], "d_band_centre_of_the_clean_site_from_the_fermi_level_eV": {"Ta": 1.42}, "other_relaxed_structures": [{"binding": "3 of its C are each bonded to 3 Ta of the surface; 2 of its O are each bonded to 1 Ta of the surface; 1 of its O is bonded to 3 Ta of the surface.", "closest_bonds": ["adsorbate C (which had bonds to 1 O and 1 Ru) to surface Ta (which had 3 N among its neighbours), 2.14 Å", "adsorbate C (which had bonds to 1 O and 1 Ru) to surface Ta (which had 3 N among its neighbours), 2.15 Å"], "energy_from_the_same_zero_eV": -7.72}, {"binding": "It is split into C8H8O2Ru (bonded to the surface's Ta) and CO (bonded to the surface's Ta). Within the adsorbate 1 Ru–C bond opened.", "energy_from_the_same_zero_eV": -7.12}], "structure": {"about": "In Å, from the slab's nearest atom, with z along the outward normal.", "cell_ang": [[10.15, 0.0, 0.0], [-5.075, 8.79, 0.0], [0.0, 0.0, 30.0]], "adsorbate": ["Ru -1.79 3.02 2.29", "C -1.63 0.85 4.49", "C -0.25 1.54 4.49", "C -0.34 2.95 3.97", "C -1.44 3.78 4.32", "C -2.71 3.14 4.30", "C -2.69 1.76 3.93", "H -1.91 0.56 5.50", "H -1.60 -0.07 3.90", "H 0.18 1.56 5.50", "H 0.46 0.98 3.87", "H 0.61 3.45 3.77", "H -1.36 4.85 4.46", "H -3.62 3.70 4.39", "H -3.66 1.31 3.71", "C -0.94 1.43 1.39", "O -1.61 0.16 1.39", "C -0.91 4.61 1.38", "O -1.61 5.86 1.38", "C -3.72 3.46 1.65", "O -4.83 3.19 2.19"], "nearest_atoms_of_the_slab": ["Ta 0.00 0.00 0.00", "Ta 0.02 6.00 -0.01", "Ta -2.69 4.45 0.02", "Ta -5.21 2.96 0.05", "Ta -0.10 2.99 0.11", "Ta -2.70 1.53 0.02", "Ta -2.57 7.38 0.02", "Ta -2.57 -1.39 0.01", "N -1.75 5.93 -1.44", "N -1.76 0.07 -1.44", "N 0.78 4.47 -1.43", "N 0.78 1.52 -1.43", "N -4.32 4.45 -1.45", "N -1.78 2.99 -1.42", "Ta -5.16 5.94 -0.02", "Ta -0.07 8.87 -0.04", "Ta 2.50 4.47 0.00", "Ta 2.49 1.51 0.00", "N -4.33 1.54 -1.47"]}}, "as_the_other_functionals_relaxed_it": {"rev-vdW-DF2": {"lattice_longer_by_percent": 0.3, "bond_from_its_Ru_to_Ta_ang": 2.77}, "vdW-DF2": {"lattice_longer_by_percent": 2.7, "binding": "3 of its C are each bonded to 3 Ta of the surface; 2 of its O are each bonded to 3 Ta of the surface; 1 of its O is bonded to 1 Ta of the surface.", "bond_from_its_C_to_Ta_ang": 2.19}}, "orbital_levels_from_the_vacuum_eV": {"about": "An empty level within 1.2 eV of the vacuum is left out.", "r²SCAN+rVV10": {"free_adsorbate": {"highest_filled": -5.76, "lowest_empty": -1.55}}}, "runs_below": "They are those on the slab with its adsorbate, and any that ran out of memory. The references' had like inputs, and are left out with their warnings. The first steps were stopped after six on purpose, which the DFT code can call a failure.", "run_times": ["relaxations with a learned potential, and not DFT (105 atoms): 37 s on one shared H100.", "search for poses with the learned potential PET-MAD-S 1.6.0 and D3, 2 runs (105 atoms): 896 to 1,179 s each on 16 vCPUs (AMD EPYC, Intel Xeon).", "r²SCAN+rVV10 first steps from several poses in the DFT code, 4 runs (105 atoms): 1,198 to 3,727 s each on 8 vCPUs (AMD EPYC, Intel Xeon).", "r²SCAN+rVV10 relaxation, 3 runs (105 atoms): 578 to 1,159 s each on 8 vCPUs (Intel Xeon).", "r²SCAN+rVV10 single point (105 atoms): 14,816 s on 16 vCPUs (Intel Xeon).", "r²SCAN+rVV10 single point, 2 runs (105 atoms): 831 to 2,029 s each on 8 vCPUs (AMD EPYC, Intel Xeon).", "run in the DFT code that needed more memory: 762 s on 8 vCPUs (AMD EPYC).", "rev-vdW-DF2 relaxation (105 atoms): 842 s on 8 vCPUs (AMD EPYC).", "rev-vdW-DF2 single point (105 atoms): 282 s on 8 vCPUs (AMD EPYC).", "vdW-DF2 relaxation (105 atoms): 820 s on 8 vCPUs (AMD EPYC).", "vdW-DF2 single point (105 atoms): 408 s on 8 vCPUs (Intel Xeon)."]}